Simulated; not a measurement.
{"formula": "Hg2Ga2Br7", "space_group": "Cm", "property": "electric field gradients and quadrupole couplings", "method": {"name": "r²SCAN+rVV10", "program": "dft", "known_error": "These runs use the DFT code's usual PAW data, as the ground state did."}, "notes": ["The gradients are for atoms at rest. Vzz is the tensor's principal value of largest size. A coupling is the size of eQVzz/h, for the isotope's tabulated quadrupole moment Q (Stone, IAEA, INDC(NDS)-0833, 2021). A site's number counts its element's sites in the structure's order.", "Spin–orbit coupling is left out, which can move the gradients at and beside Hg. In our tests it moved some heavy elements' by next to nothing, and Bi's in Bi₂Se₃ by over half.", "We haven't compared a gradient at Hg with measurement, so the known error doesn't cover it.", "The gradients are those of the magnetic state, whose order, uneven filling of the orbitals or slight distortion can give a site a gradient or an asymmetry that the structure's symmetry forbids. Where it makes a site's atoms differ, the largest is given. An NQR line leaves out the hyperfine field of that order, which would split it.", "The remaining notes are on the crystal's structure and ground state.", "Without a U, r²SCAN+rVV10 can turn an insulating oxide or halide with moments into a metal.", "r²SCAN+rVV10 can give a metal moments that are too large, or that the real one lacks, and can choose the wrong order."], "caution": "The crystal's structure or ground state is in some doubt; see the notes after the results.", "values": {"sites": {"Hg": {"Vzz_1e21_V_per_m2": -14.8, "asymmetry": 0.07, "Vzz_axis": "along b (towards a neighbouring Hg)", "isotope": "201Hg", "quadrupole_coupling_size_MHz": 139, "highest_NQR_line_MHz": 69.5}, "Ga1": {"Vzz_1e21_V_per_m2": 8.01, "asymmetry": 0.46, "isotope": "69Ga", "quadrupole_coupling_size_MHz": 33.1, "highest_NQR_line_MHz": 17.1}, "Ga2": {"Vzz_1e21_V_per_m2": 5.78, "asymmetry": 0.04, "isotope": "69Ga", "quadrupole_coupling_size_MHz": 23.9, "highest_NQR_line_MHz": 11.9}, "Br1": {"Vzz_1e21_V_per_m2": 39.2, "asymmetry": 0.09, "isotope": "79Br", "quadrupole_coupling_size_MHz": 293, "highest_NQR_line_MHz": 147}, "Br2": {"Vzz_1e21_V_per_m2": 45.5, "asymmetry": 0.1, "isotope": "79Br", "quadrupole_coupling_size_MHz": 340, "highest_NQR_line_MHz": 170}, "Br3": {"Vzz_1e21_V_per_m2": -32.2, "asymmetry": 0.59, "isotope": "79Br", "quadrupole_coupling_size_MHz": 240, "highest_NQR_line_MHz": 127}, "Br4": {"Vzz_1e21_V_per_m2": 43.3, "asymmetry": 0.25, "isotope": "79Br", "quadrupole_coupling_size_MHz": 323, "highest_NQR_line_MHz": 163}, "Br5": {"Vzz_1e21_V_per_m2": 38.3, "asymmetry": 0.4, "isotope": "79Br", "quadrupole_coupling_size_MHz": 286, "highest_NQR_line_MHz": 147}}}, "structure": {"cell": {"a": 9.511, "b": 10.942, "c": 6.759, "beta": 84.89}, "sites": [["Hg", "4b", 0, 0.1259, 0], ["Ga", "2a", 0.3818, 0, 0.3892], ["Ga", "2a", 0.7518, 0, 0.6061], ["Br", "2a", -0.0109, 0, 0.4926], ["Br", "2a", 0.3484, 0, 0.7278], ["Br", "2a", 0.6397, 0, 0.2938], ["Br", "4b", 0.194, 0.3218, 0.7818], ["Br", "4b", 0.3079, 0.1752, 0.2324]], "relaxed_in": "r²SCAN+rVV10", "starting_structure": "a calculated one from the Alexandria database"}, "ground_state": {"method": "r²SCAN+rVV10", "program": "dft", "energy_above_hull_meV_per_atom": 87, "magnetic_order": "ferromagnetic", "kind_of_order_is_decided_in_this_method": false}, "notes_on_the_results": {"notes": ["Among the atoms of Hg, Vzz lies along 2 different directions.", "At Ga1, Ga2, Br1, Br2, Br3, Br4 and Br5, a coarser mesh of k-points may change the gradient by up to a quarter, or by 0.04 × 10²¹ V/m² where it is small.", "The remaining notes are on the crystal's structure and ground state.", "The crystal's relaxation moved far from the starting structure.", "The magnetic order is undecided, since the lowest states are too close to rank with confidence."]}, "run_times": {"this_property": ["r²SCAN+rVV10 single point with electric field gradients (11 atoms, 540 k-points, spin-polarised): 69 s on 16 vCPUs (Intel Xeon).", "r²SCAN+rVV10 single point with electric field gradients on a coarser k-mesh as a check (11 atoms, 270 k-points, spin-polarised): 23 s on 16 vCPUs (Intel Xeon).", "Together these used 25 vCPU-minutes."]}}